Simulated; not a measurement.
{"formula": "Hf2ZrNi4Bi4", "space_group": "I-42m", "property": "elastic stiffness", "method": {"name": "r²SCAN, from the stresses under strains of about 1% with the atoms relaxed, at 0 K", "program": "dft", "known_error": "In our tests of r²SCAN on semiconductors and insulators without moments, the bulk modulus was typically 6% from the measured one (167 crystals), and the shear modulus 4%, mostly too high (57)."}, "notes": ["The constants are the independent ones, in Voigt's notation, with x along a and y in the plane of a and b.", "The first three moduli are a polycrystal's, as Hill's means of Reuss's and Voigt's bounds, and they give the sound speeds and the Debye temperature. The hydrostatic bulk modulus is a single crystal's, in the limit of zero pressure. The minimum conductivity is Cahill's estimate of what vibrations alone would carry in the same solid fully disordered, at high temperature, and isn't the crystal's.", "An elastically stable crystal can still have unstable vibrations.", "The values leave out spin–orbit coupling."], "caution": "The crystal's structure or ground state is in some doubt; see the notes after the results.", "values": {"bulk_modulus_GPa": 107, "shear_modulus_GPa": 59.4, "young_modulus_GPa": 150, "poisson_ratio": 0.26, "elastically_stable": true, "elastic_constants_GPa": {"C11": 195, "C12": 64.9, "C13": 63.1, "C33": 188, "C44": 55.0, "C66": 59.2}, "density_g_per_cm3": 10.8, "hydrostatic_bulk_modulus_GPa": 107, "bulk_modulus_bounds_GPa": [107, 107], "shear_modulus_bounds_GPa": [59.3, 59.5], "universal_anisotropy_index": 0.02, "bulk_over_shear_modulus": 1.79, "young_moduli_along_x_y_z_GPa": [162, 162, 157], "linear_compressibilities_along_x_y_z_per_TPa": [3.06, 3.06, 3.27], "longitudinal_sound_speed_km_per_s": 4.14, "transverse_sound_speed_km_per_s": 2.34, "mean_sound_speed_km_per_s": 2.61, "debye_temperature_K": 280, "minimum_lattice_thermal_conductivity_W_per_m_K": 0.64}, "structure": {"cell": {"a": 6.191, "c": 12.17}, "sites": [["Hf", "4d", 0, 0.5, 0.25], ["Zr", "2a", 0, 0, 0], ["Ni", "8i", 0.2347, 0.2347, 0.1311], ["Bi", "4c", 0, 0.5, 0], ["Bi", "4e", 0, 0, 0.2686]], "relaxed_in": "r²SCAN", "starting_structure": "a calculated one from the Open Quantum Materials Database"}, "ground_state": {"method": "r²SCAN", "program": "dft", "energy_above_hull_meV_per_atom": 0, "magnetic_order": "none"}, "notes_on_the_results": {"notes": ["The remaining notes are on the crystal's structure and ground state.", "Spin–orbit coupling narrows the gap in r²SCAN little, if at all. In our tests on such compounds of Pb, Bi or Po, that gap was typically 20 to 30% narrower than HSE06's, which may itself be too wide."]}, "run_times": {"this_property": ["r²SCAN relaxation in a fixed cell for the elastic constants, 5 runs (11 atoms, 245 k-points): from 11 s (1 step) to 53 s (4 steps) on 16 vCPUs, summing to 3.0 min."]}}